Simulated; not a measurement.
{"formula": "Nb3CuC", "space_group": "Cmcm", "property": "Bader charges", "method": {"name": "r²SCAN, with Bader's analysis of the density", "program": "our DFT code", "known_error": "In our tests on over 100 crystals, our DFT code's and VASP's mean charges of an element differed by 0.01 e in the median, and by about 0.3 e at most, in perchlorates, where our DFT code's match a calculation with all the electrons."}, "notes": ["A Bader charge is not an oxidation state: in a salt it's usually smaller, and in an alloy it also counts how the atoms share the space.", "Our own script averages the atoms' charges, and gives any maximum of the density on a bond between two like atoms of a non-metal or metalloid to those atoms.", "Electrons between the atoms, as in an electride, count as an atom's unless the density has a maximum there."], "values": {"mean_charges_e": {"Nb": 1.07, "Cu": -1.24, "C": -1.96}, "mean_basin_volumes_Å3": {"Nb": 14.8, "Cu": 16.7, "C": 11.4}}, "structure": {"cell": {"a": 3.221, "b": 10.668, "c": 8.432}, "sites": [["Nb", "4c", 0, 0.0522, 0.25], ["Nb", "8f", 0, 0.3684, 0.053], ["Cu", "4c", 0, 0.7438, 0.25], ["C", "4a", 0, 0, 0]], "relaxed_in": "r²SCAN", "starting_structure": "a calculated one from the Alexandria database"}, "ground_state": {"method": "r²SCAN", "program": "our DFT code", "energy_above_hull_meV_per_atom": 70, "magnetic_order": "none"}, "run_times": {"this_property": ["Our DFT code, r²SCAN single point with Bader charges (10 atoms, 600 k-points): 40 s on 4 vCPUs (AMD EPYC)."]}}